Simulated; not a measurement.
{"formula": "Sr2CaAsN", "space_group": "Imma", "property": "phonon spectrum", "method": {"name": "harmonic phonons by finite displacements in r²SCAN+rVV10", "program": "Our DFT code for the forces and phonopy 4.13 for the interpolation, with our own scripts for the force constants and sums", "known_error": "In our tests of r²SCAN, 11 of 136 crystals with a measured structure had an imaginary mode, and in 7 crystals whose lowest mode was at 20i to 73i cm⁻¹, VASP's lay within 9 cm⁻¹ of it."}, "notes": ["The force constants are from frozen waves at 5 distinct wavevectors, on a superlattice that is at least 13 Å across.", "The LO–TO splitting is from Born charges and ε∞ found by perturbation theory in our DFT code with r²SCAN.", "The optical frequencies at Γ are without the shift of the longitudinal modes.", "The zone's boundary is listed only where a wave doubles the cell.", "The dispersion's lines are in the reciprocal axes of the conventional cell, and run from Γ up to the wave that doubles the primitive cell. A point with * is interpolated, which is least sure for the lowest branches, and can make a real mode imaginary. At ζ = 0 the longitudinal modes have their shift for that direction.", "A negative frequency is an imaginary one.", "Wavevectors q are in the reciprocal axes of the conventional cell. After ≡ comes the shortest equivalent one."], "caution": "Some of these results are doubtful; see the notes after them.", "values": {"has_imaginary_modes": true, "most_imaginary_frequency_cm-1": -44, "most_imaginary_at": "Γ", "highest_frequency_cm-1": 464, "optical_frequencies_at_gamma_cm-1": [-44, -8, 41, 76, 79, 92, 95, 96, 100, 115, 128, 130, 135, 139, 162, 167, 184, 199, 210, 217, 287, 299, 303, 309, 424, 427, 430], "highest_longitudinal_frequency_at_gamma_cm-1": 446, "frequencies_at_zone_boundary_cm-1": {"q = (0, 0, 1) ≡ (0, 1, 0)": [-36, 52, 60, 70, 74, 87, 88, 90, 101, 106, 115, 121, 129, 136, 137, 140, 154, 156, 161, 175, 183, 201, 227, 272, 309, 319, 319, 412, 423, 448], "q = (0, 1/2, 1/2)": [-2, 39, 46, 50, 52, 64, 89, 94, 100, 104, 107, 113, 116, 119, 126, 144, 157, 158, 169, 174, 197, 206, 248, 255, 359, 371, 371, 373, 403, 418], "q = (1/2, 1/2, 0)": [34, 34, 54, 54, 76, 76, 95, 95, 109, 109, 110, 110, 117, 117, 144, 144, 149, 149, 175, 175, 194, 194, 251, 251, 362, 362, 378, 378, 407, 407], "q = (1/2, 0, 1/2)": [35, 53, 60, 76, 77, 81, 87, 90, 92, 95, 104, 109, 112, 118, 127, 146, 152, 154, 168, 190, 203, 212, 220, 285, 308, 320, 323, 406, 414, 464]}, "dispersion_cm-1": {"(ζ, 0, 0)": {"ζ = 0": [-44, -8, 0, 0, 0, 69, 76, 79, 95, 96, 100, 115, 127, 128, 130, 135, 139, 162, 167, 184, 199, 210, 217, 287, 299, 303, 412, 424, 427, 430], "ζ = 1/2*": [45, 50, 58, 66, 74, 81, 82, 91, 100, 102, 105, 111, 117, 120, 138, 144, 151, 157, 170, 184, 194, 210, 214, 273, 315, 365, 370, 376, 420, 421], "ζ = 1": [-36, 52, 60, 70, 74, 87, 88, 90, 101, 106, 115, 121, 129, 136, 137, 140, 154, 156, 161, 175, 183, 201, 227, 272, 309, 319, 319, 412, 423, 448]}, "(0, ζ, 0)": {"ζ = 0": [-44, -8, 0, 0, 0, 41, 76, 79, 92, 95, 96, 115, 128, 129, 130, 135, 139, 162, 167, 184, 199, 210, 222, 287, 303, 309, 406, 424, 427, 432], "ζ = 1/2*": [-35, 12, 41, 43, 66, 75, 79, 81, 96, 99, 104, 111, 128, 135, 142, 144, 147, 152, 173, 181, 186, 199, 247, 259, 310, 316, 381, 420, 428, 432], "ζ = 1": [-36, 52, 60, 70, 74, 87, 88, 90, 101, 106, 115, 121, 129, 136, 137, 140, 154, 156, 161, 175, 183, 201, 227, 272, 309, 319, 319, 412, 423, 448]}, "(0, 0, ζ)": {"ζ = 0": [-44, -8, 0, 0, 0, 41, 76, 79, 92, 95, 100, 110, 115, 128, 130, 135, 156, 162, 167, 184, 199, 213, 217, 287, 299, 309, 389, 424, 430, 446], "ζ = 1/2*": [13, 36, 54, 59, 63, 66, 86, 88, 92, 95, 97, 112, 112, 120, 146, 146, 152, 162, 164, 171, 207, 208, 217, 276, 304, 363, 375, 386, 403, 440], "ζ = 1": [-36, 52, 60, 70, 74, 87, 88, 90, 101, 106, 115, 121, 129, 136, 137, 140, 154, 156, 161, 175, 183, 201, 227, 272, 309, 319, 319, 412, 423, 448]}}, "density_of_states": {"bin_width_cm-1": 25, "percent_of_modes": [1, 5, 10, 14, 14, 8, 10, 5, 5, 2, 2, 1, 3, 3, 2, 3, 5, 3, 0], "percent_imaginary": 1.2}, "mean_frequency_cm-1": null, "zero_point_energy_meV_per_atom": null, "vibrational_entropy_J_per_K_mol_atoms": null, "isochoric_heat_capacity_J_per_K_mol_atoms": null}, "structure": {"cell": {"a": 7.134, "b": 9.409, "c": 7.241}, "sites": [["Sr", "8g", 0.25, 0.0302, 0.25], ["Ca", "4e", 0, 0.25, 0.9323], ["As", "4e", 0, 0.25, 0.516], ["N", "4a", 0, 0, 0]], "relaxed_in": "r²SCAN+rVV10", "starting_structure": "a calculated one, made by putting other elements into a structure from the Materials Project or the Crystallography Open Database and relaxing it with the learned potential PET-OMat"}, "ground_state": {"method": "r²SCAN+rVV10", "program": "our DFT code", "energy_above_hull_meV_per_atom": 16, "magnetic_order": "none"}, "notes_on_the_results": {"notes": ["There are imaginary modes at 3 of the 5 wavevectors that were calculated. The lowest calculated mode is 44i cm⁻¹ at Γ. It has 47% of its kinetic energy on Ca, 40% on Sr and 14% on As. Ca moves furthest. So the crystal would distort at 0 K, unless zero-point motion prevents it. Heat can make such a structure stable, which harmonic phonons can't show.", "The sums over the modes don't count as values, since they need every mode to be real. With every imaginary mode, which is 1.2% of all, taken as a real one of the same size, the sums over the zone give a mean frequency of 175 cm⁻¹, a zero-point energy of 32.6 meV per atom, and at 298 K an entropy of 36.0 and a heat capacity of 23.0 J/(K·mol of atoms). The lowest gap in the spectrum runs from 287 to 299 cm⁻¹.", "The remaining notes are on the crystal's structure and ground state.", "At its size, the gap in r²SCAN+rVV10 is typically 20 to 40% too narrow, by our tests, and can be under half the real one."]}, "run_times": {"this_property": ["Our DFT code, r²SCAN+rVV10 single point (10 atoms, 6×6×6 k-mesh): 20 s on 4 vCPUs (AMD EPYC).", "Our DFT code, r²SCAN+rVV10 single point, 45 runs: from 13 s (10 atoms, 6×6×6 k-mesh) to 42 s (20 atoms, 108 k-points) on 16 vCPUs (AMD EPYC), summing to 21 min.", "Our DFT code, r²SCAN DFPT permittivity and Born charges with their ground state (10 atoms, 192 k-points, further k-points of its own for the field's response): 6.1 min on 4 vCPUs (Intel Xeon Platinum 8259CL).", "phonopy, phonon spectrum and thermal properties from given force constants (10 atoms): 3 s on 4 vCPUs (AMD EPYC).", "phonopy, phonon density of states from given force constants (10 atoms): 2 s on 4 vCPUs (AMD EPYC).", "phonopy, phonon dispersion from given force constants (10 atoms): 1 s on 4 vCPUs (AMD EPYC).", "Together these used 6.0 vCPU-hours."]}}